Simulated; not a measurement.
{"formula": "Ca2SnN", "space_group": "Cmcm", "property": "optical response and colour of a metal", "method": {"name": "r²SCAN", "program": "dft", "known_error": "In our tests on 21 metals, its reflectance near 633 nm missed the measured one by 4 percentage points in the median, but by 19 to 28 in copper, TiN and AuAl₂, and in an earlier test by 38 in VN."}, "notes": ["The spectrum is that of independent particles, without local fields or spin–orbit coupling. The free electrons' damping isn't calculated, but taken as 0.1 eV. The transitions between bands are smeared by 0.1 eV, and their lifetimes, which would smooth peaks and dips, are left out.", "A reflectance is a flat surface's at normal incidence, and the colour is that of its mirror reflection in daylight. They and ε are means over polarisations. The film is free-standing and has that mean ε, and the sunlight is AM1.5G. The sphere is far smaller than the wavelength, and a value for a range is a mean over photon energy. The dip is the lowest clear local minimum from 390 to 750 nm, and its place is only rough.", "The lowest plasmon is taken as the first energy at which ε₁ rises through zero with an ε₂ under 2, or under 5 if that zero is sharp. The strongest peak of energy loss can lie far higher."], "values": {"unscreened_plasma_energy_of_free_electrons_eV": 4.17, "least_unscreened_plasma_energy_over_polarisations_eV": 0.35, "polarisation_of_plasmon_and_onset": "along a", "lowest_plasmon_eV": 2.67, "interband_onset_eV": 0.44, "width_of_clear_window_above_plasmon_eV": 0.0, "reflectance_percent": {"450 nm": 38, "550 nm": 49, "633 nm": 51, "650 nm": 51}, "permittivity_at_633_nm": {"ε1": 7.0, "ε2": 8.3}, "dip_in_reflectance": {"wavelength_nm": 430, "reflectance_percent": 37}, "interband_ε2": {"0.5 eV": 0.74, "0.75 eV": 1.6, "1 eV": 3.3, "1.25 eV": 5.5, "1.5 eV": 8.0, "2 eV": 8.6, "3 eV": 10, "5 eV": 6.3}, "colour_CIELAB": {"L*": 75, "a*": -2, "b*": 11, "C*": 11}, "sunlight_absorbed_by_an_opaque_piece_percent": 50, "daylight_through_a_10_nm_film_percent": 41, "width_of_hyperbolic_range_eV": 2.07, "absorption_of_a_small_sphere_in_water_um2_per_um3": {"400 to 700 nm": 23, "700 to 1350 nm": 3.6}, "mean_interband_ε2_from_800_to_2500_nm": 4.0}, "structure": {"cell": {"a": 3.556, "b": 19.898, "c": 4.902}, "sites": [["Ca", "4c", 0, 0.1196, 0.25], ["Ca", "4c", 0, 0.2815, 0.25], ["Sn", "4c", 0, 0.4574, 0.25], ["N", "4c", 0, 0.6985, 0.25]], "relaxed_in": "r²SCAN", "starting_structure": "a calculated one, made by putting other elements into a structure from the Materials Project or the Crystallography Open Database and relaxing it with the learned potential PET-OMat"}, "ground_state": {"method": "r²SCAN", "program": "dft", "energy_above_hull_meV_per_atom": 13, "magnetic_order": "none"}, "notes_on_the_results": {"notes": ["The free electrons' plasma energy is 4.17 eV (6.6 along a, 0.4 along b and 2.9 along c). The plasmon is given for light polarised along a, where the crystal conducts best. With the transitions between bands, the lowest plasmon lies at 2.67 eV, where that polarisation's ε₁ rises through zero and ε₂, with the free electrons' part, is 2.3. With such a loss a zero counts only if its width is under a fifth of its energy, and this one's width is 0.48 eV. By axis, the lowest plasmons are: 2.67 eV along a, none under 8 eV along b and 0.70 eV along c.", "Up to 8 eV, the mean ε₂ of the transitions between bands has a local peak of 13 at 2.6 eV. For light polarised along a, the ε₂ of the transitions between bands first reaches 1 at 0.44 eV. It is over 1 at the plasmon, so no clear window, in which it would stay under 1, opens there.", "At 633 nm, by axis, ε is −6.2 + 3.4i along a, 14 + 3.1i along b and 14 + 19i along c. Depending on the polarisation, it reflects 72% along a, 34% along b and 47% along c, a contrast of 38 points.", "Between 0.5 and 5 eV, a small sphere of it in water absorbs with its most prominent peak at 2.30 eV, where its cross-section for each volume is 36 μm² per μm³ and ε is −3.1 + 2.5i for the polarisation that absorbs most. By 5 eV that cross-section has risen further, to 83. The sphere's plasmon needs ε₁ near −3.5 and a small ε₂.", "From 0.3 eV, the lowest energy that is looked at, to 2.37 eV the crystal is hyperbolic: ε₁ is negative for one polarisation and positive for another, and in both larger in size than ε₂. The loss matters least at 0.80 eV, where ε is −60 + 11i along a, 15 + 2.4i along b and 4.6 + 2.1i along c. Its upper end is set by the negative ε₁, and just beyond it ε is −2.4 + 2.4i along a."]}, "run_times": {"this_property": ["r²SCAN single point with independent-particle optics (8 atoms, 384 k-points, 70 empty bands, k·p interpolation between the k-points): 17 min on 4 vCPUs (AMD EPYC)."]}}